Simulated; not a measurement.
{"formula": "AgAu3Zn8", "space_group": "Fmmm", "property": "plasma frequency and Fermi velocity", "method": {"name": "r²SCAN", "program": "The DFT code and BoltzTraP2 26.3.1", "known_error": "In our tests on 28 metals, its plasma frequencies missed the measured ones by 13% in the median and were mostly too high, most of all in the magnets Fe and FeSn, at 1.7 and 2.6 times the measured."}, "notes": ["The sums over the Fermi surface are at 300 K, without spin–orbit coupling. The plasma frequency is Drude's, unscreened. All electrons are taken to have one mean free path λ, which isn't calculated. Correlations that make electrons heavier are left out."], "caution": "Some of these results are doubtful; see the notes after them.", "values": {"plasma_frequency_eV": 7.74, "rms_fermi_velocity_1e5_m_per_s": 11.2, "resistivity_times_mean_free_path_1e-16_ohm_m2": 9.65, "lowest_plasma_frequency_eV": 6.86, "highest_plasma_frequency_eV": 8.17, "resistivity_times_mean_free_path_along_best_axis_1e-16_ohm_m2": 8.74, "resistivity_times_mean_free_path_along_worst_axis_1e-16_ohm_m2": 11.8}, "structure": {"cell": {"a": 6.279, "b": 8.806, "c": 14.405}, "sites": [["Ag", "4a", 0, 0, 0], ["Au", "4b", 0, 0, 0.5], ["Au", "8f", 0.25, 0.25, 0.25], ["Zn", "16m", 0, 0.2486, 0.4009], ["Zn", "16n", 0.2462, 0, 0.1516]], "relaxed_in": "r²SCAN", "starting_structure": "a calculated one from the Alexandria database"}, "ground_state": {"method": "r²SCAN", "program": "dft", "energy_above_hull_meV_per_atom": 52, "magnetic_order": "none"}, "notes_on_the_results": {"notes": ["The plasma frequency is 8.17 eV along b, 8.12 along c and 6.86 along a, with a root mean square of 7.74. On their own k-mesh, these sums have 0.30 states per eV and atom at the Fermi level.", "The resistivity times λ is 8.74 × 10⁻¹⁶ Ω m² along c, 8.97 along b and 11.8 along a, with a harmonic mean of 9.65.", "A check of the slopes at some points suggests that the interpolation makes the plasma frequency about 5% too low.", "The remaining notes are on the crystal's structure and ground state.", "The crystal's relaxation began in space group Fmm2 with 12 atoms in the primitive cell, and ended within 0.03 Å of the higher symmetry of space group Fmmm."]}, "run_times": {"this_property": ["r²SCAN single point with band energies, 22 runs (12 atoms, 240 k-points): from 23 s (bands at 77 k-points) to 2.8 min (bands at 1,122 k-points) on 16 vCPUs, summing to 33 min.", "BoltzTraP2, band interpolation and Boltzmann transport, 4 runs (12 atoms, 7 bands): from 15 s (77 irreducible k-points) to 19 s (1,240 irreducible k-points) on 4 vCPUs (Intel Xeon), summing to 68 s.", "BoltzTraP2, band interpolation and Boltzmann transport, 2 runs (12 atoms, 7 bands): 51 s (3,564 irreducible k-points) and 7.3 min (10,096 irreducible k-points) on 32 vCPUs (AMD EPYC).", "Together these used 13 vCPU-hours."]}}